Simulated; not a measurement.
{"formula": "CaFeB4", "space_group": "Pbam", "property": "magnetic moments under pressure", "method": {"name": "r²SCAN, from cells of slightly less and more volume with the shape and atoms relaxed, at 0 K", "program": "dft", "known_error": "In our tests of r²SCAN on three strongly magnetic metals, the net moment's fall with pressure was within 12% of the measured one in two of them, but three times too small in YFe₂, and in 29 crystals whose d ln m/d ln V was 1 or more, another meta-GGA found no magnetic order in half, and typically differed by a factor of two in the rest."}, "notes": ["The remaining notes are on the crystal's structure and ground state.", "r²SCAN puts the magnetic metals Cr, Fe and Co too low in energy beside many of their compounds, so one that has been made can seem unstable, most of all where that element is among its competing phases.", "r²SCAN can give a metal moments that are too large, or that the real one lacks, and can choose the wrong order."], "values": {"log_moment_slope_with_log_volume": 2.44, "hydrostatic_bulk_modulus_GPa": 180}, "structure": {"cell": {"a": 5.922, "b": 11.459, "c": 3.329}, "sites": [["Ca", "4g", 0.1258, 0.1508, 0], ["Fe", "4g", 0.1255, 0.4178, 0], ["B", "4h", 0.0252, 0.6896, 0.5], ["B", "4h", 0.1122, 0.5464, 0.5], ["B", "4h", 0.1401, 0.9678, 0.5], ["B", "4h", 0.223, 0.8182, 0.5]], "relaxed_in": "r²SCAN", "starting_structure": "a calculated one from the Alexandria database"}, "ground_state": {"method": "r²SCAN", "program": "dft", "energy_above_hull_meV_per_atom": 48, "magnetic_order": "antiferromagnetic"}, "notes_on_the_results": {"notes": ["With 2% less and more volume (steps of 0.02 in ln V), and the shape and atoms relaxed, in the same magnetic order, the pressure changes by +3.76 and −3.44 GPa, which is a bulk modulus of 180 GPa. Each 1% of volume changes a by 0.30%, b by 0.30% and c by 0.41%.", "The integral of the spin density's size, which is 0.27 μB per atom, changes by −4.67% when squeezed and by +5.11% when stretched, so d ln m/d ln V is 2.44."]}, "run_times": {"this_property": ["r²SCAN relaxation in a fixed cell, 6 runs (48 atoms, 216 k-points, spin-polarised): from 54 s to 3.2 min (both of those: 4 steps) on 16 vCPUs, summing to 11 min."]}}